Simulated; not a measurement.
{"formula": "CuTaO3F", "space_group": "P-1", "property": "electric field gradients and quadrupole couplings", "method": {"name": "r²SCAN+U (U = 3 eV on Cu)", "program": "dft", "known_error": "In our tests on 74 crystals, none a known magnet or with a U, 83 quadrupole couplings lay typically 10% from the measured ones, but small ones can be far off, and in four salts with nearly degenerate d orbitals Fe's Mössbauer splittings were mostly 1.6 to 3 times too large."}, "notes": ["The gradients are for atoms at rest. Vzz is the tensor's principal value of largest size. A coupling is the size of eQVzz/h, for the isotope's tabulated quadrupole moment Q (Stone, IAEA, INDC(NDS)-0833, 2021). A site's number counts its element's sites in the structure's order.", "Spin–orbit coupling is left out, which can move the gradients at and beside Ta. In our tests it moved some heavy elements' by next to nothing, and Bi's in Bi₂Se₃ by over half.", "The gradients are those of the magnetic state, whose order, uneven filling of the orbitals or slight distortion can give a site a gradient or an asymmetry that the structure's symmetry forbids. Where it makes a site's atoms differ, the largest is given. An NQR line leaves out the hyperfine field of that order, which would split it.", "The remaining notes are on the crystal's structure and ground state.", "In our tests on ten oxides and oxychlorides of divalent Cu, the gap in r²SCAN with a U missed measured ones by 0.4 eV on average, and was from 1.0 too narrow to 0.4 too wide.", "r²SCAN+U can choose the wrong magnetic order, or give one to a crystal that really has none."], "caution": "Some of these results are doubtful; see the notes after them.", "values": {"sites": {"Cu": {"Vzz_1e21_V_per_m2": -14.3, "asymmetry": 0.1, "Vzz_axis": "at 87° to its shortest bond (to O)", "isotope": "63Cu", "quadrupole_coupling_size_MHz": 76.1, "highest_NQR_line_MHz": 38.1}, "Ta": {"Vzz_1e21_V_per_m2": 13.9, "asymmetry": 0.32, "isotope": "181Ta", "quadrupole_coupling_size_MHz": 1063, "highest_NQR_line_MHz": 226}, "O1": {"Vzz_1e21_V_per_m2": -3.99, "asymmetry": 0.21, "isotope": "17O", "quadrupole_coupling_size_MHz": 2.47, "highest_NQR_line_MHz": 0.734}, "O2": {"Vzz_1e21_V_per_m2": 2.76, "asymmetry": 0.59, "isotope": "17O", "quadrupole_coupling_size_MHz": 1.71, "highest_NQR_line_MHz": 0.484}, "O3": {"Vzz_1e21_V_per_m2": 3.4, "asymmetry": 0.82, "isotope": "17O", "quadrupole_coupling_size_MHz": 2.11, "highest_NQR_line_MHz": 0.574}, "F": {"Vzz_1e21_V_per_m2": 8.29, "asymmetry": 0.71}}}, "structure": {"cell": {"a": 3.783, "b": 6.595, "c": 6.593, "alpha": 67.03, "beta": 86.93, "gamma": 81.8}, "sites": [["Cu", "2i", 0.2134, 0.3567, 0.1915], ["Ta", "2i", 0.2361, 0.1615, 0.781], ["O", "2i", 0.1802, 0.3946, 0.8878], ["O", "2i", 0.2238, 0.3073, 0.4896], ["O", "2i", 0.2515, 0.9185, 0.1439], ["F", "2i", 0.3284, 0.8511, 0.7598]], "relaxed_in": "r²SCAN+U (U = 3 eV on Cu)", "starting_structure": "a calculated one from the Open Quantum Materials Database"}, "ground_state": {"method": "r²SCAN+U", "program": "dft", "energy_above_hull_meV_per_atom": 36, "magnetic_order": "antiferromagnetic"}, "notes_on_the_results": {"notes": ["By Löwdin's projections, Cu's d orbitals hold 9.22 electrons, and dxy + dx²−y² − (dxz + dyz)/2 − dz² is −0.69, with z along the axis of Vzz. These counts move charge from anions to cations, so they compare only between sites with like neighbours, and to about 0.03 electron. A positive imbalance makes Vzz more positive, but uneven p orbitals, which aren't counted, often outweigh it.", "Where the asymmetry is near 1, Vzz's sign and axis say little.", "The remaining notes are on the crystal's structure and ground state.", "The electrons with a U may settle in several states, and this is the lowest that a search found in this cell."]}, "run_times": {"this_property": ["r²SCAN+U single point with electric field gradients (24 atoms, 150 k-points, spin-polarised): 81 s on 16 vCPUs (Intel Xeon).", "r²SCAN+U single point (24 atoms, 150 k-points, spin-polarised): 49 s on 16 vCPUs (AMD EPYC).", "Together these used 35 vCPU-minutes."]}}